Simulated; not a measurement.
{"material": "amorphous La₂Si₂O₇ on InAlAs₂", "family": "amorphous insulators on silicon, germanium and other cubic channels", "design": {"channel": "InAlAs2", "host": "Si", "guest": "La", "share": 0.5, "nitrogen": 0}, "what": "one periodic stack of amorphous La₂Si₂O₇ and InAlAs₂(001), with two interfaces", "formula": "Al24In24La26As40O103Si26", "method": "A stack is periodic, with two abrupt interfaces on InAlAs₂(001), and has no native oxide, interlayer, hydrogen or fixed charge. Both of the channel's faces end in Al and In. The insulator has just enough extra anions to take the electrons of the faces' cut bonds. The channel is an unstrained, ordered cell of eight atoms, and not a random alloy. The insulator was melted and quenched between the faces by the learned potential PET-MAD, with every mass set to 25 u, under restraints that keep the channel whole, its back bonds free of anions, the anions apart and the film unpolarised. Then r²SCAN relaxed it for up to about eight steps at one k-point, with the channel's inner planes held, and lined up the two sides by the potentials at their atoms. The insulator's edges are medians over 6 cells of the glass alone, which PET-MAD quenched and r²SCAN relaxed. They are from PBE0 with 1/ε∞ of exact exchange, in one snapshot of PET-MAD's zero-point and 300 K vibrations. The channel's edges are HSE06's at r²SCAN's lattice, with the valence edge raised as spin–orbit coupling raises r²SCAN's. The code is our DFT code, but for the channel's lattice and spin–orbit shift and the glass's ε∞, which are VASP's.", "check_against_measurements": {"summary": "This method failed its check, against internal photoemission from one group on 12 channels and photoemission from seven groups on silicon. Between channels, a change in the insulator's conduction edge over the channel's valence edge was 0.68 eV off (root mean square), where 0.5 was allowed and predicting no change gives 0.70. A change of insulator was 0.69 eV off for electrons, against 0.64, and 0.87 for holes, against 0.92. Without silica, both were about twice as far off as predicting no change. Against internal photoemission, the conduction edges of insulators other than silica lay 0.5 eV too low on silicon, on average, and 0.5 eV too high on germanium. Barriers for holes were 0.7 eV too high on average, and Al₂O₃'s and HfO₂'s on silicon 0.9 to 2.3 eV too high. Nine of the alloy channels weren't compared, SiGe among them. The channel's gap, which the barrier for electrons subtracts, is unchecked, as are the density, the permittivity and the bonds.", "properties": {}}, "caveats": ["The potential feels no long-range field, and it sets where the ions near the interface end up, and so the interface's dipole. Melting eight pairs again in r²SCAN moved their mean barriers by up to 0.7 eV, and the standard errors leave that out.", "A stack has a gap if r²SCAN gives it over 0.3 eV at its one k-point. The others are averaged in, and the mean is unsound if they are the majority.", "By our own rule, a cell is partly crystallised if its cations' strongest Bragg peak is over half a perfect crystal's. Glassy ones have 0.15 to 0.4 of it, and some lie between.", "The hybrid's gaps of these glasses can miss those of real films by about 2 eV either way. Silica's is 9.9 eV against a measured 8.9 (Afanas'ev and Stesmans, 2000)."], "this_stack": {"electron_barrier_ev": 2.384, "hole_barrier_ev": 3.003, "r2scan_gap_at_one_k_point_ev": 1.654}, "mean_of_all_stacks": {"electron_barrier_ev": 2.53, "hole_barrier_ev": 2.861, "percent_with_a_gap": 100.0}, "partly_crystallised": false, "strongest_bragg_peak_of_the_cations": 0.198, "mean_atom_of_the_channel_faces": {"bonds_to_insulator_anions": 2.25, "bonds_to_insulator_cations": 0.062, "bonds_along_the_face": 0.0, "share_with_under_four_bonds": 0.062}, "largest_force_left_ev_angstrom": 0.271, "quench_ps": 13.8, "structure_from_learned_potential": {"lattice_angstrom": [[11.771, 0.0, 0.0], [0.0, 11.771, 0.0], [0.0, 0.0, 33.257]], "sites_fractional": [["Al", 0.015, 0.0622, 0.4623], ["In", 0.2525, 0.2252, 0.4488], ["Al", 0.0285, 0.4818, 0.4464], ["In", 0.3015, 0.7857, 0.4344], ["Al", 0.4833, 0.0294, 0.4519], ["In", 0.7166, 0.2168, 0.4311], ["Al", 0.4846, 0.5214, 0.4392], ["In", 0.714, 0.7126, 0.4396], ["As", 0.1236, 0.3569, 0.3996], ["As", 0.3872, 0.1272, 0.3958], ["As", 0.1121, 0.8746, 0.4049], ["As", 0.3909, 0.6338, 0.3884], ["As", 0.5981, 0.3774, 0.3991], ["As", 0.891, 0.114, 0.3991], ["As", 0.6079, 0.8752, 0.4005], ["As", 0.8962, 0.6182, 0.4061], ["Al", 0.9969, 0.2459, 0.3545], ["In", 0.2453, 0.9965, 0.3555], ["Al", 0.0045, 0.749, 0.3568], ["In", 0.245, 0.4951, 0.3539], ["Al", 0.4971, 0.2511, 0.3523], ["In", 0.7481, 0.9914, 0.3548], ["Al", 0.5107, 0.76, 0.3506], ["In", 0.7517, 0.4988, 0.3566], ["As", 0.1142, 0.125, 0.3097], ["As", 0.3858, 0.375, 0.3097], ["As", 0.1142, 0.625, 0.3097], ["As", 0.3858, 0.875, 0.3097], ["As", 0.6142, 0.125, 0.3097], ["As", 0.8858, 0.375, 0.3097], ["As", 0.6142, 0.625, 0.3097], ["As", 0.8858, 0.875, 0.3097], ["Al", 0.0, 0.0, 0.2655], ["In", 0.25, 0.25, 0.2655], ["Al", 0.0, 0.5, 0.2655], ["In", 0.25, 0.75, 0.2655], ["Al", 0.5, 0.0, 0.2655], ["In", 0.75, 0.25, 0.2655], ["Al", 0.5, 0.5, 0.2655], ["In", 0.75, 0.75, 0.2655], ["As", 0.1142, 0.375, 0.2212], ["As", 0.3858, 0.125, 0.2212], ["As", 0.1142, 0.875, 0.2212], ["As", 0.3858, 0.625, 0.2212], ["As", 0.6142, 0.375, 0.2212], ["As", 0.8858, 0.125, 0.2212], ["As", 0.6142, 0.875, 0.2212], ["As", 0.8858, 0.625, 0.2212], ["Al", 0.0, 0.25, 0.177], ["In", 0.25, 0.0, 0.177], ["Al", 0.0, 0.75, 0.177], ["In", 0.25, 0.5, 0.177], ["Al", 0.5, 0.25, 0.177], ["In", 0.75, 0.0, 0.177], ["Al", 0.5, 0.75, 0.177], ["In", 0.75, 0.5, 0.177], ["As", 0.1142, 0.125, 0.1327], ["As", 0.3858, 0.375, 0.1327], ["As", 0.1142, 0.625, 0.1327], ["As", 0.3858, 0.875, 0.1327], ["As", 0.6142, 0.125, 0.1327], ["As", 0.8858, 0.375, 0.1327], ["As", 0.6142, 0.625, 0.1327], ["As", 0.8858, 0.875, 0.1327], ["Al", 0.9937, 0.0039, 0.0895], ["In", 0.2432, 0.2586, 0.0908], ["Al", 0.0125, 0.4948, 0.0861], ["In", 0.2551, 0.7444, 0.0872], ["Al", 0.4994, 0.9968, 0.0899], ["In", 0.7548, 0.2506, 0.0894], ["Al", 0.5052, 0.4985, 0.0895], ["In", 0.7566, 0.747, 0.0868], ["As", 0.1157, 0.362, 0.0391], ["As", 0.3915, 0.1367, 0.0517], ["As", 0.1113, 0.8797, 0.0482], ["As", 0.3965, 0.6211, 0.0405], ["As", 0.6067, 0.3625, 0.0485], ["As", 0.8834, 0.1207, 0.0396], ["As", 0.5984, 0.8575, 0.0434], ["As", 0.9049, 0.6282, 0.0403], ["Al", 0.0237, 0.1571, 0.9801], ["In", 0.2566, 0.0086, 0.0134], ["Al", 0.0143, 0.7694, 0.9961], ["In", 0.3039, 0.4422, 0.0083], ["Al", 0.4678, 0.2216, 0.9902], ["In", 0.696, 0.0184, 0.007], ["Al", 0.5254, 0.7165, 0.9913], ["In", 0.7391, 0.5028, 0.0156], ["O", 0.3278, 0.8811, 0.7135], ["O", 0.7019, 0.478, 0.644], ["La", 0.2804, 0.0057, 0.5176], ["O", 0.22, 0.1294, 0.7984], ["O", 0.6402, 0.6273, 0.9754], ["La", 0.7746, 0.2301, 0.9513], ["Si", 0.0028, 0.1259, 0.68], ["La", 0.8437, 0.2579, 0.843], ["O", 0.9674, 0.7965, 0.8268], ["O", 0.0883, 0.9781, 0.8505], ["O", 0.3851, 0.9402, 0.9806], ["Si", 0.6446, 0.7308, 0.817], ["La", 0.9219, 0.3398, 0.7372], ["La", 0.8425, 0.8249, 0.6887], ["La", 0.1638, 0.7702, 0.6924], ["O", 0.9686, 0.1802, 0.4891], ["O", 0.1118, 0.8608, 0.7707], ["Si", 0.1249, 0.5475, 0.7732], ["O", 0.3225, 0.3618, 0.7824], ["O", 0.7148, 0.7909, 0.4972], ["La", 0.031, 0.5907, 0.8627], ["O", 0.1947, 0.8329, 0.6241], ["Si", 0.6377, 0.3146, 0.7613], ["O", 0.0666, 0.7894, 0.8954], ["O", 0.9205, 0.4288, 0.6683], ["O", 0.4391, 0.3663, 0.9802], ["Si", 0.3979, 0.9988, 0.7123], ["La", 0.0437, 0.0514, 0.7811], ["O", 0.0175, 0.6349, 0.7866], ["O", 0.2221, 0.6373, 0.9011], ["La", 0.6107, 0.5804, 0.7013], ["O", 0.1684, 0.1231, 0.9688], ["O", 0.6982, 0.1798, 0.894], ["O", 0.9001, 0.3051, 0.5486], ["Si", 0.4786, 0.9462, 0.5775], ["O", 0.4747, 0.6267, 0.5647], ["Si", 0.0018, 0.7763, 0.7735], ["Si", 0.6011, 0.9105, 0.6607], ["Si", 0.1753, 0.7484, 0.923], ["O", 0.2117, 0.6318, 0.7507], ["O", 0.5691, 0.7619, 0.8562], ["Si", 0.9808, 0.6618, 0.6007], ["O", 0.385, 0.8562, 0.5609], ["Si", 0.0048, 0.8787, 0.8638], ["O", 0.8804, 0.8757, 0.7628], ["O", 0.5881, 0.1843, 0.7549], ["Si", 0.282, 0.3565, 0.5452], ["Si", 0.0539, 0.3517, 0.9241], ["La", 0.2442, 0.2729, 0.7302], ["O", 0.9805, 0.2897, 0.9607], ["Si", 0.5683, 0.0604, 0.7762], ["O", 0.2954, 0.6903, 0.4957], ["La", 0.7571, 0.977, 0.5034], ["O", 0.7608, 0.3079, 0.783], ["Si", 0.2642, 0.5549, 0.4902], ["O", 0.8792, 0.1771, 0.6954], ["O", 0.163, 0.0726, 0.4661], ["O", 0.0379, 0.4845, 0.9216], ["O", 0.5346, 0.8954, 0.6179], ["O", 0.5357, 0.2618, 0.6314], ["O", 0.5549, 0.0595, 0.8244], ["O", 0.336, 0.1147, 0.6969], ["La", 0.6925, 0.1988, 0.6658], ["O", 0.7064, 0.4263, 0.9538], ["O", 0.9469, 0.9431, 0.4847], ["O", 0.9622, 0.7456, 0.562], ["O", 0.3109, 0.3921, 0.6779], ["O", 0.4154, 0.0707, 0.5805], ["O", 0.6308, 0.7884, 0.6804], ["O", 0.271, 0.85, 0.919], ["Si", 0.3977, 0.8836, 0.9377], ["La", 0.5167, 0.748, 0.5139], ["O", 0.467, 0.7638, 0.9458], ["Si", 0.3594, 0.5239, 0.6782], ["O", 0.4475, 0.0102, 0.7594], ["O", 0.361, 0.4845, 0.466], ["O", 0.0936, 0.436, 0.7461], ["La", 0.5252, 0.3251, 0.901], ["O", 0.9417, 0.0722, 0.9475], ["La", 0.4072, 0.653, 0.8739], ["O", 0.9214, 0.8529, 0.9692], ["O", 0.4036, 0.3703, 0.8527], ["O", 0.5871, 0.722, 0.7733], ["O", 0.4562, 0.9553, 0.9018], ["O", 0.7177, 0.9835, 0.6575], ["O", 0.6795, 0.9844, 0.7621], ["Si", 0.7859, 0.2478, 0.5707], ["O", 0.9765, 0.7562, 0.6379], ["O", 0.335, 0.7975, 0.83], ["O", 0.4048, 0.9025, 0.4689], ["O", 0.1916, 0.3168, 0.9319], ["O", 0.1302, 0.7281, 0.9679], ["O", 0.7301, 0.8454, 0.8207], ["O", 0.4146, 0.3319, 0.5593], ["La", 0.0201, 0.3632, 0.6088], ["O", 0.7526, 0.1207, 0.5557], ["O", 0.8785, 0.5689, 0.6092], ["O", 0.4189, 0.5597, 0.8117], ["O", 0.6643, 0.3664, 0.7173], ["La", 0.0476, 0.9184, 0.6013], ["O", 0.5455, 0.3859, 0.7871], ["O", 0.6233, 0.0828, 0.4653], ["O", 0.8754, 0.4734, 0.8482], ["O", 0.471, 0.5284, 0.6488], ["Si", 0.6531, 0.5447, 0.9347], ["O", 0.2617, 0.4947, 0.5355], ["Si", 0.2495, 0.1877, 0.9331], ["O", 0.6757, 0.4033, 0.8637], ["O", 0.2407, 0.2786, 0.5086], ["O", 0.7449, 0.9782, 0.9457], ["La", 0.0363, 0.7759, 0.4976], ["O", 0.7138, 0.6121, 0.8243], ["O", 0.4149, 0.1225, 0.4883], ["La", 0.1803, 0.2896, 0.8365], ["La", 0.5532, 0.1834, 0.5326], ["La", 0.299, 0.9839, 0.8437], ["La", 0.6427, 0.9689, 0.8778], ["O", 0.9494, 0.4093, 0.4812], ["La", 0.3575, 0.2256, 0.6284], ["Si", 0.8804, 0.9507, 0.9392], ["O", 0.2452, 0.1419, 0.8877], ["O", 0.4181, 0.5659, 0.7203], ["Si", 0.8975, 0.293, 0.4981], ["O", 0.3794, 0.1806, 0.9482], ["O", 0.0776, 0.1633, 0.7204], ["Si", 0.7848, 0.9399, 0.7904], ["O", 0.271, 0.6182, 0.6604], ["O", 0.6752, 0.3257, 0.5617], ["O", 0.0631, 0.1912, 0.6421], ["O", 0.5783, 0.6095, 0.4647], ["O", 0.5731, 0.9586, 0.5419], ["O", 0.7437, 0.5908, 0.9014], ["Si", 0.7493, 0.5184, 0.858], ["O", 0.8402, 0.0432, 0.8152], ["O", 0.8257, 0.2521, 0.6169], ["O", 0.211, 0.3271, 0.5864], ["O", 0.1538, 0.4979, 0.8188], ["O", 0.606, 0.1643, 0.9809], ["O", 0.765, 0.273, 0.4876], ["O", 0.8088, 0.6219, 0.6866], ["O", 0.0938, 0.5856, 0.5966], ["O", 0.5299, 0.5233, 0.9151], ["O", 0.516, 0.9939, 0.6863], ["Si", 0.4233, 0.4233, 0.807], ["La", 0.2897, 0.6784, 0.5904], ["Si", 0.829, 0.5237, 0.6531], ["O", 0.893, 0.9187, 0.8912], ["La", 0.3815, 0.7271, 0.7677], ["O", 0.134, 0.5611, 0.472], ["O", 0.9978, 0.9883, 0.6722], ["O", 0.1321, 0.8897, 0.5379], ["La", 0.5617, 0.4636, 0.5921], ["O", 0.0169, 0.2874, 0.8828], ["O", 0.9982, 0.248, 0.7982], ["O", 0.991, 0.7439, 0.7242]]}, "structure_after_r2scan": {"lattice_angstrom": [[11.771, 0.0, 0.0], [0.0, 11.771, 0.0], [0.0, 0.0, 33.257]], "sites_fractional": [["Al", 0.002, 0.0513, 0.4625], ["In", 0.2435, 0.2258, 0.4482], ["Al", 0.0219, 0.4761, 0.4464], ["In", 0.2867, 0.7845, 0.4352], ["Al", 0.4796, 0.0266, 0.4511], ["In", 0.7082, 0.2116, 0.4318], ["Al", 0.4773, 0.5249, 0.4396], ["In", 0.7116, 0.7159, 0.4403], ["As", 0.1202, 0.3578, 0.3984], ["As", 0.3813, 0.1278, 0.3955], ["As", 0.1046, 0.8767, 0.4042], ["As", 0.3826, 0.6365, 0.389], ["As", 0.5912, 0.3752, 0.4], ["As", 0.8862, 0.1174, 0.3991], ["As", 0.6044, 0.8745, 0.3996], ["As", 0.8904, 0.6156, 0.4067], ["Al", 0.9951, 0.2453, 0.3543], ["In", 0.2427, 0.9933, 0.3557], ["Al", 0.0021, 0.747, 0.3575], ["In", 0.2438, 0.4938, 0.3539], ["Al", 0.4941, 0.249, 0.3524], ["In", 0.7472, 0.9907, 0.3553], ["Al", 0.5073, 0.7576, 0.3509], ["In", 0.7482, 0.4957, 0.3579], ["As", 0.1142, 0.125, 0.3097], ["As", 0.3858, 0.375, 0.3097], ["As", 0.1142, 0.625, 0.3097], ["As", 0.3858, 0.875, 0.3097], ["As", 0.6142, 0.125, 0.3097], ["As", 0.8858, 0.375, 0.3097], ["As", 0.6142, 0.625, 0.3097], ["As", 0.8858, 0.875, 0.3097], ["Al", 0.0, 0.0, 0.2655], ["In", 0.25, 0.25, 0.2655], ["Al", 0.0, 0.5, 0.2655], ["In", 0.25, 0.75, 0.2655], ["Al", 0.5, 0.0, 0.2655], ["In", 0.75, 0.25, 0.2655], ["Al", 0.5, 0.5, 0.2655], ["In", 0.75, 0.75, 0.2655], ["As", 0.1142, 0.375, 0.2212], ["As", 0.3858, 0.125, 0.2212], ["As", 0.1142, 0.875, 0.2212], ["As", 0.3858, 0.625, 0.2212], ["As", 0.6142, 0.375, 0.2212], ["As", 0.8858, 0.125, 0.2212], ["As", 0.6142, 0.875, 0.2212], ["As", 0.8858, 0.625, 0.2212], ["Al", 0.0, 0.25, 0.177], ["In", 0.25, 0.0, 0.177], ["Al", 0.0, 0.75, 0.177], ["In", 0.25, 0.5, 0.177], ["Al", 0.5, 0.25, 0.177], ["In", 0.75, 0.0, 0.177], ["Al", 0.5, 0.75, 0.177], ["In", 0.75, 0.5, 0.177], ["As", 0.1142, 0.125, 0.1327], ["As", 0.3858, 0.375, 0.1327], ["As", 0.1142, 0.625, 0.1327], ["As", 0.3858, 0.875, 0.1327], ["As", 0.6142, 0.125, 0.1327], ["As", 0.8858, 0.375, 0.1327], ["As", 0.6142, 0.625, 0.1327], ["As", 0.8858, 0.875, 0.1327], ["Al", 0.9925, 0.0035, 0.0891], ["In", 0.239, 0.2625, 0.0907], ["Al", 0.0114, 0.4954, 0.086], ["In", 0.2549, 0.744, 0.0869], ["Al", 0.4976, 0.9981, 0.0896], ["In", 0.7529, 0.2524, 0.0886], ["Al", 0.5048, 0.4979, 0.0888], ["In", 0.7549, 0.7485, 0.0872], ["As", 0.1101, 0.3625, 0.0382], ["As", 0.3885, 0.1399, 0.0521], ["As", 0.1078, 0.8776, 0.0477], ["As", 0.3939, 0.6193, 0.0392], ["As", 0.6078, 0.365, 0.0457], ["As", 0.8763, 0.1136, 0.0381], ["As", 0.5931, 0.8552, 0.0439], ["As", 0.9042, 0.6325, 0.0404], ["Al", 0.0089, 0.1449, 0.9777], ["In", 0.2494, 0.0126, 0.0143], ["Al", 0.0051, 0.7739, 0.9951], ["In", 0.298, 0.4415, 0.0054], ["Al", 0.4568, 0.2157, 0.9884], ["In", 0.6865, 0.0115, 0.0041], ["Al", 0.5194, 0.721, 0.9905], ["In", 0.736, 0.5146, 0.0147], ["O", 0.3146, 0.8772, 0.7115], ["O", 0.6927, 0.5061, 0.6418], ["La", 0.2709, 0.0094, 0.5163], ["O", 0.2079, 0.1358, 0.7945], ["O", 0.6386, 0.6382, 0.974], ["La", 0.7595, 0.2424, 0.9566], ["Si", 0.9877, 0.1238, 0.6823], ["La", 0.8224, 0.2679, 0.8449], ["O", 0.9512, 0.8182, 0.8209], ["O", 0.0738, 0.9851, 0.8498], ["O", 0.3748, 0.9431, 0.9804], ["Si", 0.6357, 0.7403, 0.8106], ["La", 0.9084, 0.3353, 0.7397], ["La", 0.8294, 0.8413, 0.6947], ["La", 0.1442, 0.768, 0.6943], ["O", 0.9352, 0.1547, 0.4932], ["O", 0.1293, 0.8463, 0.7739], ["Si", 0.1233, 0.5362, 0.7797], ["O", 0.3137, 0.3722, 0.7816], ["O", 0.7042, 0.7955, 0.497], ["La", 0.0264, 0.5673, 0.8715], ["O", 0.1983, 0.8459, 0.6314], ["Si", 0.6155, 0.3275, 0.7613], ["O", 0.0621, 0.7847, 0.889], ["O", 0.9034, 0.4332, 0.67], ["O", 0.433, 0.3611, 0.9769], ["Si", 0.3766, 0.9988, 0.7093], ["La", 0.0323, 0.0468, 0.7802], ["O", 0.0259, 0.6307, 0.7961], ["O", 0.2182, 0.6389, 0.9015], ["La", 0.5964, 0.595, 0.7015], ["O", 0.1546, 0.1146, 0.967], ["O", 0.6887, 0.203, 0.8974], ["O", 0.8855, 0.3031, 0.5486], ["Si", 0.4676, 0.9511, 0.5772], ["O", 0.4664, 0.6327, 0.562], ["Si", 0.0198, 0.7646, 0.7811], ["Si", 0.5874, 0.9165, 0.661], ["Si", 0.1677, 0.753, 0.9204], ["O", 0.201, 0.6183, 0.7527], ["O", 0.5669, 0.7761, 0.8511], ["Si", 0.9661, 0.6968, 0.6025], ["O", 0.3736, 0.8606, 0.5609], ["Si", 0.9945, 0.881, 0.862], ["O", 0.8522, 0.9624, 0.7553], ["O", 0.5372, 0.2104, 0.76], ["Si", 0.2641, 0.358, 0.546], ["Si", 0.049, 0.3571, 0.929], ["La", 0.2436, 0.2634, 0.7328], ["O", 0.9711, 0.28, 0.9594], ["Si", 0.5239, 0.0815, 0.7779], ["O", 0.2776, 0.6946, 0.4966], ["La", 0.7568, 0.9757, 0.5092], ["O", 0.7379, 0.306, 0.7826], ["Si", 0.2529, 0.5574, 0.4917], ["O", 0.8656, 0.1828, 0.6932], ["O", 0.1482, 0.0782, 0.4659], ["O", 0.0332, 0.4895, 0.9349], ["O", 0.5235, 0.9008, 0.6178], ["O", 0.5259, 0.2699, 0.6312], ["O", 0.505, 0.0669, 0.8257], ["O", 0.3115, 0.1091, 0.6905], ["La", 0.6746, 0.2005, 0.6674], ["O", 0.7052, 0.4392, 0.9514], ["O", 0.941, 0.9269, 0.4836], ["O", 0.9145, 0.7906, 0.5707], ["O", 0.298, 0.391, 0.6793], ["O", 0.4041, 0.0759, 0.5795], ["O", 0.6175, 0.7947, 0.6807], ["O", 0.2639, 0.8539, 0.917], ["Si", 0.3893, 0.8887, 0.9374], ["La", 0.5068, 0.754, 0.5122], ["O", 0.4591, 0.7686, 0.9452], ["Si", 0.336, 0.5262, 0.6772], ["O", 0.4102, 0.0274, 0.757], ["O", 0.3548, 0.4925, 0.4679], ["O", 0.0792, 0.4261, 0.7544], ["La", 0.517, 0.3356, 0.9014], ["O", 0.9231, 0.0678, 0.9445], ["La", 0.4047, 0.669, 0.875], ["O", 0.9065, 0.8509, 0.9681], ["O", 0.3996, 0.3708, 0.851], ["O", 0.5691, 0.7201, 0.7687], ["O", 0.4482, 0.9583, 0.9012], ["O", 0.7035, 0.9904, 0.659], ["O", 0.6365, 0.0153, 0.7619], ["Si", 0.7651, 0.2576, 0.5704], ["O", 0.9773, 0.7705, 0.6446], ["O", 0.3326, 0.808, 0.8303], ["O", 0.3957, 0.9025, 0.4675], ["O", 0.1842, 0.3157, 0.9352], ["O", 0.1174, 0.7384, 0.9645], ["O", 0.7185, 0.8537, 0.8075], ["O", 0.3962, 0.3353, 0.5612], ["La", 0.9942, 0.3455, 0.6126], ["O", 0.7287, 0.1302, 0.5575], ["O", 0.8906, 0.583, 0.6137], ["O", 0.3991, 0.5704, 0.814], ["O", 0.6475, 0.3672, 0.716], ["La", 0.0554, 0.9424, 0.6095], ["O", 0.5355, 0.4192, 0.7841], ["O", 0.6198, 0.0779, 0.4661], ["O", 0.8624, 0.4825, 0.8461], ["O", 0.4329, 0.5422, 0.6421], ["Si", 0.6486, 0.5565, 0.9331], ["O", 0.2471, 0.4963, 0.5365], ["Si", 0.2369, 0.1846, 0.9335], ["O", 0.6591, 0.4195, 0.86], ["O", 0.2314, 0.279, 0.5085], ["O", 0.7272, 0.9673, 0.942], ["La", 0.0298, 0.7708, 0.5126], ["O", 0.7071, 0.6236, 0.8196], ["O", 0.4075, 0.1234, 0.4858], ["La", 0.1699, 0.288, 0.8362], ["La", 0.5391, 0.1885, 0.5311], ["La", 0.2978, 0.9913, 0.8429], ["La", 0.6342, 0.9726, 0.8733], ["O", 0.953, 0.3849, 0.4785], ["La", 0.3467, 0.2333, 0.6275], ["Si", 0.8637, 0.9453, 0.9371], ["O", 0.2304, 0.1464, 0.8872], ["O", 0.4043, 0.5751, 0.7165], ["Si", 0.8849, 0.2817, 0.4984], ["O", 0.3661, 0.1731, 0.9481], ["O", 0.0628, 0.1773, 0.7198], ["Si", 0.7505, 0.9762, 0.7867], ["O", 0.234, 0.6112, 0.6622], ["O", 0.6596, 0.3386, 0.5588], ["O", 0.0394, 0.165, 0.6386], ["O", 0.5737, 0.6136, 0.4632], ["O", 0.5614, 0.9617, 0.5414], ["O", 0.7334, 0.6042, 0.898], ["Si", 0.7366, 0.5317, 0.8545], ["O", 0.773, 0.0609, 0.8243], ["O", 0.803, 0.2659, 0.6168], ["O", 0.1874, 0.3268, 0.586], ["O", 0.1545, 0.4897, 0.8252], ["O", 0.5944, 0.1576, 0.9804], ["O", 0.7519, 0.2792, 0.4869], ["O", 0.8017, 0.6329, 0.6898], ["O", 0.0839, 0.6588, 0.5807], ["O", 0.523, 0.5351, 0.9156], ["O", 0.4993, 0.9978, 0.6862], ["Si", 0.4124, 0.4349, 0.8071], ["La", 0.2889, 0.6905, 0.5945], ["Si", 0.8221, 0.5384, 0.6551], ["O", 0.8814, 0.9106, 0.8894], ["La", 0.3609, 0.7306, 0.768], ["O", 0.1244, 0.5568, 0.4724], ["O", 0.9901, 0.9853, 0.6816], ["O", 0.1226, 0.9076, 0.5444], ["La", 0.5478, 0.4734, 0.5917], ["O", 0.0145, 0.3259, 0.8826], ["O", 0.9744, 0.2323, 0.8001], ["O", 0.9635, 0.7584, 0.737]]}, "definitions": "The barrier for holes is the channel's valence edge less the insulator's, and that for electrons is the insulator's conduction edge less the channel's. By our own rule, the glass's valence edge passes over one filled level for every 20 anions, which in oxides usually puts it 0.2 to 0.7 eV under the highest, and with nitrogen can put it further. Its conduction edge passes over up to as many empty levels that are spread over fewer than ten atoms.", "run_times": ["r²SCAN and HSE06 on the channel's crystal in our DFT code (8 atoms): 322 s on 16 vCPUs (Intel Xeon).", "melt, quench and vibrations of the glass with PET-MAD, 6 runs (99 atoms): 2,179 to 2,580 s each on 4 vCPUs (AMD EPYC).", "r²SCAN relaxation of the glass in our DFT code, 6 runs (99 atoms): 121 to 336 s each on 16 vCPUs (AMD EPYC, Intel Xeon).", "levels of the glass in our DFT code, once with HSE06 and twice with dielectric-dependent PBE0, 6 runs (99 atoms): 197 to 767 s each on 16 vCPUs (AMD EPYC, Intel Xeon).", "melt and quench of the insulator on the channel with PET-MAD, 10 runs (243 atoms): 858 to 1,588 s each on 16 vCPUs (AMD EPYC, Intel Xeon).", "r²SCAN relaxation of the stack in our DFT code, 10 runs (243 atoms): 388 to 1,106 s each on 16 vCPUs (AMD EPYC, Intel Xeon)."]}